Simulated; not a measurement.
{"formula": "Na2BaPu2O7", "space_group": "I4/mmm", "property": "band gap", "method": {"name": "HSE06, without phonons or spin–orbit coupling", "program": "dft", "known_error": "We have no test on such magnets, and in our tests on four magnetic dioxides of actinides HSE06 missed the measured gap by 0.3 eV on average."}, "notes": ["Whether the gap is direct is judged in the zone of the magnetic cell, which is twice as large as the crystal's primitive cell and folds its bands.", "HSE06 with spin–orbit coupling isn't set up here for magnets.", "Spin–orbit coupling, which is left out, splits a partly filled f shell, and may change this gap markedly.", "The remaining notes are on the crystal's structure and ground state.", "A partly filled 5f shell has several states in r²SCAN, and a calculation can end in one that is up to 0.1 eV per atom above the lowest, with another gap and another ranking of the magnetic orders.", "r²SCAN puts the filled 5f levels of plutonium too high and the empty ones too low, so the real gap may be much wider than r²SCAN's, as it was by 1.5 to 2 eV in our tests of three dioxides.", "r²SCAN can choose the wrong magnetic order, or give one to a crystal that really has none."], "caution": "The crystal's structure or ground state is in some doubt; see the notes after the results.", "structure": {"cell": {"a": 4.338, "c": 19.744}, "sites": [["Na", "4d", 0, 0.5, 0.25], ["Ba", "2a", 0, 0, 0], ["Pu", "4e", 0, 0, 0.3908], ["O", "2b", 0, 0, 0.5], ["O", "4e", 0, 0, 0.2898], ["O", "8g", 0, 0.5, 0.0997]], "relaxed_in": "r²SCAN", "starting_structure": "a calculated one from the Alexandria database"}, "values": {"band_gap_eV": 2.66, "gap_type": "indirect", "least_direct_gap_eV": 2.73, "band_gap_with_spin_orbit_eV": null}, "ground_state": {"method": "r²SCAN", "program": "dft", "energy_above_hull_meV_per_atom": 53, "band_gap_eV": 1.01, "magnetic_order": "antiferromagnetic"}, "notes_on_the_results": {"notes": ["The remaining notes are on the crystal's structure and ground state.", "The ground state's moments on plutonium are the spins alone, without the orbital moments that spin–orbit coupling brings. The real moments on plutonium, and their order, may be quite different, or they may vanish.", "In its magnetic order, a distortion shifts atoms by up to 0.03 Å, which is averaged out in the structure that is given."]}, "run_times": {"this_property": ["HSE06 single point with band energies, 2 runs (24 atoms, 25 k-points, bands at 6 k-points, spin-polarised): 21 to 36 min each on 16 vCPUs (Intel Xeon).", "PBEsol+U single point, 2 runs (24 atoms, 10 k-points, spin-polarised): 10 to 16 s each on 4 vCPUs (AMD EPYC).", "PBEsol+U search for the lowest filling of the orbitals (24 atoms, 10 k-points, spin-polarised, light settings): 76 s on 4 vCPUs (AMD EPYC).", "Together these used 15 vCPU-hours."]}}